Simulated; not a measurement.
{"formula": "SrMg", "space_group": "Cmcm", "property": "orbital make-up of the electronic states", "method": {"name": "r²SCAN, with Löwdin's projections of the states", "program": "our DFT code", "known_error": "In our tests on 61 crystals, our DFT code and VASP agreed within 0.05 eV on a centre and 1 point on a share nine times in ten, but another choice of orbitals often changes a share by 10 to 60% of itself, and typically moves a centre by 0.1 eV, or by 0.3 for an early metal's d and 0.7 for a metal's p."}, "notes": ["Our DFT code projects the states on free atoms' orbitals, made orthogonal by Löwdin's method, and our own script averages over energy, so counts and shares are approximate.", "Densities of states are of both spins, and are converged to about 5%, except beside narrow peaks and in dips. Those at the Fermi level are averaged over about 0.1 eV, so beside a steep edge they take in its tail.", "The empty d shell of Sr is projected on for the shares, and not for the counts.", "The d shell of Sr is wide enough to take in part of the neighbours' states, so its weight at the Fermi level can be too high."], "caution": "Some of these results are doubtful; see the notes after them.", "values": {"states_at_the_fermi_level_per_eV_per_atom": 1.06, "mean_states_per_eV_per_atom_in_ranges_from_the_fermi_level": {"−1.5 to 0 eV": 0.62, "−0.3 to 0 eV": 0.94, "0 to 0.3 eV": 1.05, "0 to 1.5 eV": 0.96}, "shares_at_the_fermi_level_percent": {"Sr 4d": 58, "the rest": 42}, "states_at_the_fermi_level_per_eV_per_atom_of_its_element": {"Sr 4d": 1.23}}, "structure": {"cell": {"a": 4.347, "b": 13.43, "c": 5.398}, "sites": [["Sr", "4c", 0, 0.1532, 0.25], ["Mg", "4c", 0, 0.4368, 0.25]], "relaxed_in": "r²SCAN", "starting_structure": "a calculated one from the Alexandria database"}, "ground_state": {"method": "r²SCAN", "program": "our DFT code", "energy_above_hull_meV_per_atom": 78, "magnetic_order": "none"}, "notes_on_the_results": {"notes": ["This analysis names no shell of its elements.", "Within 1.5 eV of the Fermi level the density of states, per eV and atom and averaged over about 0.1 eV, is highest (1.12) at +0.10 eV. Within 1.5 eV of the Fermi level it is lowest (0.29) at the lower end of that range.", "The rest of the states lies in shells that aren't named, such as most elements' outer s, or in no orbital, as between the atoms. At the Fermi level it is so large that the named shells are a poor description. Most metals' empty p shells aren't projected on, so their neighbours' counts and shares take in part of that weight.", "The remaining notes are on the crystal's structure and ground state.", "Another structure of this formula, in space group Pm-3m, lies 41 meV per atom below the crystal."]}, "run_times": {"this_property": ["Our DFT code, r²SCAN single point with density of states (4 atoms, 567 k-points, 3,072-point k-mesh for the density of states): 9 s on 16 vCPUs (AMD EPYC)."]}}